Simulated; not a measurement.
{"material": "HfSn on SiGe(001)", "family": "metallic compounds on silicon and germanium", "design": {"semiconductor": "SiGe", "face": "(001)", "contact": "HfSn"}, "name": "HfSn on SiGe(001)", "semiconductor": "SiGe", "semiconductor_face": "(001)", "contact": "HfSn", "contact_structure": "relaxed from COD 2310242", "contact_space_group": "P2_13", "spin": "none, so any magnetic order is left out", "terminating_element": null, "segregated_element": null, "method": "Periodic cells of alternating semiconductor and contact, each with two interfaces and its own orientation of the contact, which takes the strain. The learned potential PET-MAD chose each cell's endings and arrangement. Our DFT code then relaxed all but the semiconductor's middle in r²SCAN (PAW, 480 eV). A barrier joins r²SCAN's Fermi level to the bulk's HSE06 band edges through the electrostatic potential in that middle, with spin–orbit coupling in the valence edge. It and the interface energy are means of the cell's two interfaces. The interface energy is against the bulk semiconductor and the strained contact, whose strain energy is the learned potential's, at the chemical potentials given, which are in the middle of any range that is left free, and against the pure element for any added atoms. That with no reservoir has each cell at the potentials that favour it least, of those that the two crystals allow. A relaxation has settled once its forces are under 0.12 eV/Å and the next step promises under 0.03 eV, or once they are under 0.35 eV/Å and two steps have gained under 0.03 eV.", "check_against_measurements": {"summary": "This method failed its comparison with measurements on such contacts. Against published barriers of 12 compound contacts on Si and Ge, half of them sputtered nitrides and most with one reading, it was 0.30 eV off (root mean square). The difference between two contacts was 0.36 eV off, which is worse than the 0.26 eV of predicting none, and had the right sign in only 7 of 18 pairs that differ by 0.2 eV or more. Three of the nitrides, including the worst miss, had an amorphous layer at the interface, which the calculation lacks, but it fails without them too. SiGe and interface energies are unchecked. So these values are this method's, and aren't known to be a real contact's.", "properties": {}}, "notes": ["every interface is clean and at 0 K; the search lets the outer 3 to 4 Å of each crystal mix, which for a reactive metal can take up most or all of the contact, as that may be only 11 Å thick", "the search is short and can miss the lowest arrangement, and the barriers have no image lowering or band bending", "the k-mesh is shifted to leave out the zone's centre, so states at a band's very edge aren't sampled; a negative barrier means that the Fermi level lies in the band, and its size is rough", "VASP supplied the band edges' small steps from the k-mesh to the true extrema, and the spin–orbit shift", "SiGe is an ordered crystal, which stands for the alloy with equal parts"], "caution": "Some of these results are doubtful; see the notes after them.", "electron_barrier_eV": 0.54, "hole_barrier_eV": 0.5, "hse06_band_gap_eV": 1.03, "interface_energy_J_per_m2": 0.09, "interface_energy_with_no_reservoir_J_per_m2": 0.43, "values_are": "means over the cells", "cells_without_a_result": 0, "barrier_standard_error_eV": 0.14, "barrier_standard_error_is": "from the 0.14 eV by which such a contact's cells usually scatter", "chemical_potentials_against_the_elements_eV": {"Si": 0.01, "Ge": 0.01, "Hf": -0.36, "Sn": -0.36}, "cells": [{"contact_face": "(100)", "contact_strains_percent": [-1.7, -1.7], "area_angstrom2": 61.5, "formula": "Ge36Hf20Si37Sn13", "electron_barrier_eV": 0.54, "hole_barrier_eV": 0.5, "interface_energy_J_per_m2": 0.09, "k_mesh": [4, 4, 1], "largest_force_eV_per_angstrom": 0.098, "relaxation_settled": true, "thickest_mixed_layer_angstrom": 2.1, "contact_atoms": 33, "contact_atoms_over_3.6_angstrom_from_the_semiconductors": 10, "structure_from_the_learned_potential": {"lattice_angstrom": [[7.841, 0.0, 0.0], [0.0, 7.841, 0.0], [1.494, -0.234, 36.108]], "species": ["Sn", "Sn", "Hf", "Hf", "Si", "Sn", "Hf", "Hf", "Si", "Si", "Hf", "Si", "Hf", "Si", "Ge", "Ge", "Ge", "Ge", "Si", "Si", "Si", "Si", "Ge", "Ge", "Ge", "Ge", "Si", "Si", "Si", "Si", "Ge", "Ge", "Ge", "Ge", "Si", "Si", "Si", "Si", "Ge", "Ge", "Ge", "Ge", "Si", "Si", "Si", "Si", "Ge", "Ge", "Ge", "Ge", "Si", "Si", "Si", "Si", "Ge", "Ge", "Ge", "Ge", "Si", "Si", "Si", "Si", "Ge", "Ge", "Ge", "Ge", "Si", "Si", "Si", "Si", "Ge", "Ge", "Ge", "Ge", "Si", "Si", "Si", "Si", "Hf", "Hf", "Ge", "Ge", "Hf", "Hf", "Ge", "Ge", "Sn", "Sn", "Hf", "Hf", "Hf", "Hf", "Sn", "Sn", "Sn", "Sn", "Hf", "Hf", "Hf", "Hf", "Sn", "Sn", "Sn", "Sn", "Hf", "Hf"], "cartesian_positions_angstrom": [[2.692, 3.089, -14.857], [6.667, 7.127, -14.753], [1.658, 0.386, -14.743], [5.424, 4.494, -14.707], [3.669, 6.498, -14.081], [7.424, 2.6, -13.823], [1.031, 5.328, -13.422], [4.59, 1.431, -13.283], [3.649, 4.386, -12.603], [0.536, 7.612, -12.296], [5.682, 6.438, -12.034], [2.886, 7.496, -12.072], [1.795, 2.189, -11.985], [6.628, 1.141, -11.581], [0.112, 5.088, -10.695], [4.082, 2.586, -10.467], [3.957, 5.194, -10.238], [7.747, 2.646, -10.04], [6.031, 5.866, -9.169], [2.035, 1.956, -9.077], [1.898, 5.727, -9.116], [5.795, 2.059, -8.846], [1.966, 7.763, -7.753], [5.891, 7.807, -7.678], [1.962, 3.883, -7.596], [5.877, 4.028, -7.53], [3.903, 3.946, -6.21], [3.91, -0.025, -6.288], [0.016, 3.921, -6.211], [0.023, -0.004, -6.284], [3.921, 5.881, -4.852], [3.921, 1.96, -4.852], [0.0, 5.881, -4.852], [0.0, 1.96, -4.852], [5.881, 1.96, -3.465], [5.881, 5.881, -3.465], [1.96, 1.96, -3.465], [1.96, 5.881, -3.465], [5.881, 3.921, -2.079], [5.881, 0.0, -2.079], [1.96, 3.921, -2.079], [1.96, 0.0, -2.079], [0.0, 0.0, -0.693], [0.0, 3.921, -0.693], [3.921, 0.0, -0.693], [3.921, 3.921, -0.693], [0.0, 1.96, 0.693], [0.0, 5.881, 0.693], [3.921, 1.96, 0.693], [3.921, 5.881, 0.693], [1.96, 5.881, 2.079], [1.96, 1.96, 2.079], [5.881, 5.881, 2.079], [5.881, 1.96, 2.079], [1.96, 0.0, 3.465], [1.96, 3.921, 3.465], [5.881, 0.0, 3.465], [5.881, 3.921, 3.465], [3.921, 3.921, 4.852], [3.921, 0.0, 4.852], [7.841, 3.921, 4.852], [7.841, 0.0, 4.852], [3.94, 5.873, 6.229], [3.908, 1.965, 6.259], [7.829, 5.886, 6.259], [7.861, 1.952, 6.229], [5.905, 1.928, 7.597], [1.984, 5.85, 7.596], [1.937, 1.937, 7.681], [5.857, 5.859, 7.68], [1.978, 7.777, 9.029], [5.898, 3.857, 9.026], [1.882, 3.915, 9.033], [5.802, 7.834, 9.035], [3.931, 3.635, 10.441], [0.01, 7.555, 10.443], [7.598, 4.012, 10.774], [3.676, 0.088, 10.78], [6.021, 1.592, 11.333], [2.101, 5.51, 11.334], [4.774, 5.818, 11.463], [0.854, 1.901, 11.452], [7.184, 6.12, 12.696], [3.263, 2.203, 12.694], [5.927, 3.49, 13.245], [2.007, 7.409, 13.242], [1.449, 4.198, 13.906], [5.37, 0.276, 13.905], [4.073, 5.428, 14.108], [0.15, 1.502, 14.09], [6.927, 4.201, 15.663], [3.01, 0.28, 15.651], [0.185, 6.885, 15.646], [4.107, 2.966, 15.646], [4.901, 6.201, 16.826], [0.983, 2.276, 16.786], [2.18, 5.047, 16.868], [6.11, 1.143, 16.866], [7.308, 6.216, 18.456], [3.351, 2.28, 18.432], [2.297, 7.384, 18.572], [6.197, 3.479, 18.606], [1.521, 4.264, 19.696], [5.489, 0.33, 19.69], [0.353, 1.397, 19.623], [4.26, 5.348, 19.709]]}, "structure_relaxed_in_r2scan": {"lattice_angstrom": [[7.841, 0.0, 0.0], [0.0, 7.841, 0.0], [1.503, -0.273, 36.165]], "species": ["Sn", "Sn", "Hf", "Hf", "Si", "Sn", "Hf", "Hf", "Si", "Si", "Hf", "Si", "Hf", "Si", "Ge", "Ge", "Ge", "Ge", "Si", "Si", "Si", "Si", "Ge", "Ge", "Ge", "Ge", "Si", "Si", "Si", "Si", "Ge", "Ge", "Ge", "Ge", "Si", "Si", "Si", "Si", "Ge", "Ge", "Ge", "Ge", "Si", "Si", "Si", "Si", "Ge", "Ge", "Ge", "Ge", "Si", "Si", "Si", "Si", "Ge", "Ge", "Ge", "Ge", "Si", "Si", "Si", "Si", "Ge", "Ge", "Ge", "Ge", "Si", "Si", "Si", "Si", "Ge", "Ge", "Ge", "Ge", "Si", "Si", "Si", "Si", "Hf", "Hf", "Ge", "Ge", "Hf", "Hf", "Ge", "Ge", "Sn", "Sn", "Hf", "Hf", "Hf", "Hf", "Sn", "Sn", "Sn", "Sn", "Hf", "Hf", "Hf", "Hf", "Sn", "Sn", "Sn", "Sn", "Hf", "Hf"], "cartesian_positions_angstrom": [[2.703, 3.154, -14.915], [6.712, 7.21, -14.748], [1.708, 0.463, -14.783], [5.446, 4.581, -14.762], [3.638, 6.519, -14.122], [7.391, 2.68, -13.798], [1.015, 5.351, -13.37], [4.582, 1.428, -13.301], [3.626, 4.421, -12.655], [0.595, 7.663, -12.319], [5.698, 6.426, -12.082], [2.928, 7.525, -12.092], [1.806, 2.219, -12.036], [6.63, 1.126, -11.611], [0.108, 5.013, -10.713], [4.087, 2.584, -10.465], [3.933, 5.172, -10.272], [7.739, 2.594, -10.03], [6.01, 5.846, -9.174], [2.028, 1.957, -9.055], [1.886, 5.703, -9.125], [5.786, 2.043, -8.819], [1.961, 7.75, -7.762], [5.882, 7.781, -7.673], [1.959, 3.878, -7.582], [5.87, 4.031, -7.53], [3.902, 3.945, -6.198], [3.903, -0.032, -6.287], [0.007, 3.916, -6.202], [0.019, -0.008, -6.285], [3.921, 5.881, -4.852], [3.921, 1.96, -4.852], [0.0, 5.881, -4.852], [0.0, 1.96, -4.852], [5.881, 1.96, -3.465], [5.881, 5.881, -3.465], [1.96, 1.96, -3.465], [1.96, 5.881, -3.465], [5.881, 3.921, -2.079], [5.881, 0.0, -2.079], [1.96, 3.921, -2.079], [1.96, 0.0, -2.079], [0.0, 0.0, -0.693], [0.0, 3.921, -0.693], [3.921, 0.0, -0.693], [3.921, 3.921, -0.693], [0.0, 1.96, 0.693], [0.0, 5.881, 0.693], [3.921, 1.96, 0.693], [3.921, 5.881, 0.693], [1.96, 5.881, 2.079], [1.96, 1.96, 2.079], [5.881, 5.881, 2.079], [5.881, 1.96, 2.079], [1.96, 0.0, 3.465], [1.96, 3.921, 3.465], [5.881, 0.0, 3.465], [5.881, 3.921, 3.465], [3.921, 3.921, 4.852], [3.921, 0.0, 4.852], [7.841, 3.921, 4.852], [7.841, 0.0, 4.852], [3.932, 5.876, 6.227], [3.894, 1.969, 6.258], [7.815, 5.89, 6.257], [7.853, 1.954, 6.227], [5.892, 1.935, 7.583], [1.971, 5.858, 7.582], [1.928, 1.951, 7.684], [5.849, 5.875, 7.682], [1.968, 7.783, 9.028], [5.886, 3.863, 9.022], [1.878, 3.938, 9.029], [5.797, 7.857, 9.034], [3.929, 3.64, 10.439], [0.008, 7.564, 10.445], [7.601, 4.025, 10.761], [3.673, 0.102, 10.779], [6.043, 1.572, 11.33], [2.128, 5.488, 11.332], [4.77, 5.81, 11.538], [0.846, 1.898, 11.534], [7.19, 6.108, 12.666], [3.267, 2.197, 12.664], [5.889, 3.456, 13.281], [1.972, 7.378, 13.27], [1.42, 4.188, 13.927], [5.338, 0.265, 13.916], [4.048, 5.41, 14.17], [0.117, 1.481, 14.154], [6.911, 4.175, 15.698], [2.992, 0.247, 15.676], [0.17, 6.846, 15.649], [4.088, 2.922, 15.628], [4.953, 6.241, 16.849], [1.025, 2.3, 16.825], [2.233, 5.061, 16.852], [6.158, 1.162, 16.844], [7.349, 6.207, 18.507], [3.401, 2.266, 18.45], [2.324, 7.372, 18.605], [6.24, 3.473, 18.628], [1.586, 4.274, 19.74], [5.548, 0.366, 19.706], [0.41, 1.427, 19.658], [4.314, 5.372, 19.695]]}}], "notes_on_the_results": {"notes": ["in its cell the two crystals have mixed, so the interface isn't abrupt: the barrier there is that of the mixed layer found, and not of the contact's own crystal and face, and the interface energy includes the heat of that reaction, as far as this thin cell and short search let it go", "the search could add or remove atoms at the chemical potentials given, as if from a reservoir, and the interface energy includes what that gained; had the two crystals been their only source, with pure elements left over, the same cells would give 0.43 J/m², or less if those elements reacted in turn"]}, "run_times": ["structure search with the learned potential PET-MAD, 2 runs (106 to 117 atoms): 530 to 577 s each on 16 vCPUs (AMD EPYC).", "r²SCAN relaxation in our DFT code (106 atoms): 110 s on 16 vCPUs (AMD EPYC).", "r²SCAN single point in our DFT code (106 atoms): 405 s on 16 vCPUs (AMD EPYC)."]}